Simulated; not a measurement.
{"formula": "CaZnAl", "space_group": "Pnma", "property": "plasma frequency and Fermi velocity", "method": {"name": "r²SCAN", "program": "The DFT code and BoltzTraP2 26.3.1", "known_error": "In our tests on 28 metals, its plasma frequencies missed the measured ones by 13% in the median and were mostly too high, most of all in the magnets Fe and FeSn, at 1.7 and 2.6 times the measured."}, "notes": ["BoltzTraP2 interpolated the bands from 2430 irreducible k-points. The sums over the Fermi surface are at 300 K, without spin–orbit coupling. The plasma frequency is Drude's, unscreened. All electrons are taken to have one mean free path λ, which isn't calculated. Correlations that make electrons heavier are left out."], "structure": {"cell": {"a": 7.325, "b": 4.465, "c": 7.857}, "sites": [["Ca", "4c", 0.0037, 0.25, 0.1977], ["Zn", "4c", 0.3007, 0.25, 0.9048], ["Al", "4c", 0.1766, 0.25, 0.5773]], "relaxed_in": "r²SCAN", "starting_structure": "a calculated one from the Alexandria database"}, "values": {"plasma_frequency_eV": 3.84, "rms_fermi_velocity_1e5_m_per_s": 5.12, "resistivity_times_mean_free_path_1e-16_ohm_m2": 18.6, "lowest_plasma_frequency_eV": 3.07, "highest_plasma_frequency_eV": 4.8, "resistivity_times_mean_free_path_along_best_axis_1e-16_ohm_m2": 12.4, "resistivity_times_mean_free_path_along_worst_axis_1e-16_ohm_m2": 25.6}, "ground_state": {"method": "r²SCAN", "program": "dft", "energy_above_hull_meV_per_atom": 1, "magnetic_order": "none"}, "notes_on_the_results": {"notes": ["The plasma frequency is 4.80 eV along b, 3.44 along c and 3.07 along a, with a root mean square of 3.84. On their own k-mesh, these sums have 0.46 states per eV and atom at the Fermi level.", "The resistivity times λ is 12.4 × 10⁻¹⁶ Ω m² along b, 24.2 along c and 25.6 along a, with a harmonic mean of 18.6."]}, "run_times": {"this_property": ["r²SCAN single point with band energies, 9 runs (12 atoms, 168 k-points): from 10 s (bands at 150 k-points) to 66 s (bands at 2,430 k-points) on 16 vCPUs (AMD EPYC), summing to 2.9 min.", "BoltzTraP2, band interpolation and Boltzmann transport, 5 runs (12 atoms, 6 bands): from 4 s (63 irreducible k-points) to 41 s (2,430 irreducible k-points) on 4 vCPUs (AMD EPYC), summing to 65 s.", "Together these used 51 vCPU-minutes."]}}